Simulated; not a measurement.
{"formula": "C8H9ClN4O", "space_group": "P-1", "property": "orbital make-up of the electronic states", "method": {"name": "r²SCAN+rVV10, with Löwdin's projections of the states", "program": "our DFT code", "known_error": "In our tests on 61 crystals, our DFT code and VASP agreed within 0.05 eV on a centre and 1 point on a share nine times in ten, but another choice of orbitals often changes a share by 10 to 60% of itself, and typically moves a centre by 0.1 eV, or by 0.3 for an early metal's d and 0.7 for a metal's p."}, "notes": ["Our DFT code projects the states on free atoms' orbitals, made orthogonal by Löwdin's method, and our own script averages over energy, so counts and shares are approximate.", "A shell's centre is the mean energy of the middle 80% of its filled states, over all its element's atoms, and its marks are the means around their 10% and 90% points. Its count includes its share of the bonds, so a formally empty shell has one too.", "Energies are from the valence-band top, and states are counted down to −12 eV. A shell may have gaps between its marks, so its centre is a mean and needn't be a level. Weight in a distant band can pull a mark far out, and the centre too.", "The shares of the highest filled and the lowest empty state are means over any states that are degenerate with them. Those within 0.3 eV can differ, since a flatter band nearby can outweigh that state.", "The rest of the states lies in shells that aren't named, such as most elements' outer s, or in no orbital, as between the atoms.", "The remaining notes are on the crystal's structure and ground state.", "In a crystal of molecules, the gap in r²SCAN+rVV10 was typically 35 to 45% narrower than by G₀W₀ in our tests."], "caution": "Some of these results are doubtful; see the notes after them.", "structure": {"cell": {"a": 6.623, "b": 8.138, "c": 9.412, "alpha": 64.15, "beta": 84.61, "gamma": 73}, "sites": [["C", "2i", 0.0273, 0.1664, 0.0855], ["C", "2i", 0.0569, 0.361, 0.2011], ["C", "2i", 0.0694, 0.7256, 0.8326], ["C", "2i", 0.1824, 0.5268, 0.2758], ["C", "2i", 0.2372, 0.1499, 0.0412], ["C", "2i", 0.2678, 0.3451, 0.1611], ["C", "2i", 0.3236, 0.7105, 0.3634], ["C", "2i", 0.3619, 0.2378, 0.079], ["H", "2i", 0.0145, 0.7082, 0.3725], ["H", "2i", 0.0641, 0.9068, 0.943], ["H", "2i", 0.1253, 0.8734, 0.4579], ["H", "2i", 0.2319, 0.7122, 0.798], ["H", "2i", 0.3043, 0.0678, 0.9745], ["H", "2i", 0.3874, 0.8828, 0.447], ["H", "2i", 0.3729, 0.287, 0.6714], ["H", "2i", 0.4605, 0.429, 0.7406], ["H", "2i", 0.4756, 0.7742, 0.9553], ["O", "2i", 0.002, 0.4801, 0.2756], ["N", "2i", 0.165, 0.6465, 0.3441], ["N", "2i", 0.2783, 0.8225, 0.437], ["N", "2i", 0.3439, 0.4544, 0.2113], ["N", "2i", 0.4859, 0.3413, 0.6863], ["Cl", "2i", 0.2485, 0.1156, 0.5935]], "relaxed_in": "r²SCAN+rVV10", "starting_structure": "a measured one from the Crystallography Open Database"}, "values": {"filled_shells": {"C 2p": {"electrons_per_atom": 2.5, "centre_eV": -5.13, "lower_mark_eV": -9.6, "upper_mark_eV": -0.8}, "H 1s": {"electrons_per_atom": 0.6, "centre_eV": -6.93, "lower_mark_eV": -10.3, "upper_mark_eV": -3.5}, "O 2p": {"electrons_per_atom": 4.2, "centre_eV": -6.0, "lower_mark_eV": -10.0, "upper_mark_eV": -2.8}, "N 2p": {"electrons_per_atom": 3.8, "centre_eV": -5.5, "lower_mark_eV": -10.1, "upper_mark_eV": -1.5}, "Cl 3p": {"electrons_per_atom": 5.7, "centre_eV": -1.2, "lower_mark_eV": -1.6, "upper_mark_eV": -0.8}}, "shares_within_0.3_eV_of_the_valence_band_top_percent": {"C 2p": 69, "N 2p": 24, "Cl 3p": 5, "O 2p": 1, "the rest": 1}, "shares_within_0.3_eV_of_the_conduction_band_bottom_percent": {"C 2p": 73, "N 2p": 18, "O 2p": 4, "the rest": 5}, "shares_of_the_highest_filled_state_percent": {"C 2p": 68, "N 2p": 27, "Cl 3p": 3, "O 2p": 1, "the rest": 1}, "shares_of_the_lowest_empty_state_percent": {"C 2p": 71, "N 2p": 19, "O 2p": 4, "the rest": 5}}, "ground_state": {"method": "r²SCAN+rVV10", "program": "our DFT code", "energy_above_hull_meV_per_atom": 168, "magnetic_order": "none"}, "notes_on_the_results": {"notes": ["What a shell has below the lowest energy that is counted, as in the 2s bands of N, O and F, is left out, so its count can be short. That limit may run through a band here, so the marks and centres of H 1s and N 2p may depend on it."]}, "run_times": {"this_property": ["Our DFT code, r²SCAN+rVV10 single point with density of states (46 atoms, 48 k-points, 504-point k-mesh for the density of states): 90 s on 16 vCPUs (AMD EPYC)."]}}